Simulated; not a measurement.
{"formula": "AlVO4", "space_group": "Pnc2", "property": "band gap under pressure", "method": {"name": "r²SCAN, from cells of slightly less and more volume with the shape and atoms relaxed, at 0 K", "program": "dft", "known_error": "In our tests of r²SCAN on nine mostly stiff crystals without moments, the gap's dE/d ln V was on average 1.0 eV from the measured one and its dE/dP 7 meV per GPa, though a soft crystal's error per GPa can be many times that."}, "notes": ["The remaining notes are on the crystal's structure and ground state.", "In our tests on thirteen oxides of pentavalent V, the gap in r²SCAN was from 13% narrower than the measured one to 30% wider, and more often wider."], "caution": "Some of these results are doubtful; see the notes after them.", "values": {"gap_slope_with_pressure_meV_per_GPa": -3.0, "gap_slope_with_log_volume_eV": 0.64, "least_direct_gap_slope_with_log_volume_eV": -0.32, "hydrostatic_bulk_modulus_GPa": 213}, "structure": {"cell": {"a": 4.669, "b": 4.343, "c": 5.448}, "sites": [["Al", "2a", 0, 0, 0], ["V", "2b", 0.5, 0, 0.3435], ["O", "4c", 0.178, 0.2236, 0.2689], ["O", "4c", 0.3316, 0.7368, 0.5299]], "relaxed_in": "r²SCAN", "starting_structure": "a guess, made by putting other elements into a known structure and scaling its cell"}, "ground_state": {"method": "r²SCAN", "program": "dft", "energy_above_hull_meV_per_atom": 60, "band_gap_eV": 2.13, "magnetic_order": "none"}, "notes_on_the_results": {"notes": ["With 2% less and more volume (steps of 0.02 in ln V), and the shape and atoms relaxed, the pressure changes by +4.48 and −4.04 GPa, which is a bulk modulus of 213 GPa. Each 1% of volume changes a by 0.24%, b by 0.33% and c by 0.43%.", "The r²SCAN gap changes by −11 meV when squeezed and by +14 meV when stretched, so dE/d ln V is 0.64 eV and dE/dP is −3.0 meV per GPa.", "The least direct gap changes by +7 meV when squeezed and by −6 meV when stretched, so its dE/d ln V is −0.32 eV and its dE/dP is 1.5 meV per GPa.", "A slope of under 1 eV in the volume is within the method's error, so even its sign is unsure.", "The remaining notes are on the crystal's structure and ground state.", "The crystal lies 60 meV per atom above another structure of this formula, one from the Materials Project in space group P-1."]}, "run_times": {"this_property": ["r²SCAN relaxation in a fixed cell, 6 runs (12 atoms, 360 k-points): from 9 s (3 steps) to 31 s (5 steps) on 16 vCPUs (Intel Xeon), summing to 1.8 min.", "r²SCAN single point with band energies, 3 runs (12 atoms, 96 k-points, bands at 57 k-points): 13 to 14 s each on 4 vCPUs (Intel Xeon), summing to 40 s.", "Together these used 31 vCPU-minutes."]}}